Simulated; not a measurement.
{"formula": "CoGa5", "space_group": "I4/mcm", "property": "relaxed structure and formation energy", "method": {"name": "r²SCAN", "program": "dft", "known_error": "On alloys and other crystals with few anions or none in our tests, it missed measured formation enthalpies by 0.05 eV per atom and volumes by 1.5% on average. Its competing phases and elements may have used one too. Put on one zero, their energies agreed within 0.13 meV per atom in nine of ten, but about one magnetic run in fifty ended in another state."}, "notes": ["A learned potential took the relaxation's first steps, and DFT finished it. No distortion of lower symmetry was looked for, except any that an order of spins or orbitals brings, so the crystal may be unstable against one.", "The hull is built from a list of measured and predicted phases of these elements, in the same method. Most of those were relaxed by a learned potential and then loosely by DFT, which in a few left the potential's cell as it was.", "In our tests the cohesive energies of 22 transition metals missed by 0.4 eV per atom on average, and a compound carries its elements' errors in proportion.", "The states at the Fermi level are averaged over about 0.1 eV.", "A label such as Ga1 counts that element's sites, in the structure's order.", "The formation energy is relative to ferromagnetic fcc Co (lower in r²SCAN than its usual form) and α-Ga.", "Our list of phases has no other structure of this formula, so none was compared.", "r²SCAN puts the magnetic metals Cr, Fe and Co too low in energy beside many of their compounds, so one that has been made can seem unstable, most of all where that element is among its competing phases. In our tests, the formation energies of CoSb, Co₂P, Zr₂Co, HfCo₂, FeGe, FeSi and Cr₃Si lay about 0.1 to 0.2 eV per atom above measured ones, but those of Pt's alloys with Cr or Fe (CrPt₃, FePt, FePt₃ and Fe₃Pt) lay about as far below."], "structure": {"cell": {"a": 6.363, "c": 9.232}, "sites": [["Co", "4a", 0, 0, 0.25], ["Ga", "4c", 0, 0, 0], ["Ga", "16l", 0.1544, 0.6544, 0.145]], "relaxed_in": "r²SCAN", "before_relaxation": {"source": "a guess, made by putting other elements into another crystal's structure, and relaxing or resizing it with learned potentials", "space_group": "I4/mcm", "cell": {"a": 6.325, "c": 9.286}, "sites": [["Co", "4a", 0, 0, 0.25], ["Ga", "4c", 0, 0, 0], ["Ga", "16l", 0.1536, 0.6536, 0.146]]}}, "values": {"formation_energy_eV_per_atom": -0.108, "energy_above_hull_meV_per_atom": 17, "cohesive_energy_eV_per_atom": 3.26, "band_gap_eV": 0.0, "states_at_fermi_level_per_eV_per_atom": 0.28, "unenhanced_sommerfeld_coefficient_mJ_per_K2_per_mol_of_atoms": 0.66, "density_g_per_cm3": 7.24, "volume_Å3_per_atom": 15.57, "magnetic_order": "none", "dimensions_of_bonding": 3, "is_polar": false, "nearest_neighbours_Å": {"Co–Ga": 2.31, "Ga–Ga": 2.59}, "neighbours": {"Co": "10 Ga (2 at 2.31 and 8 at 2.60 Å, the nearest two 180° apart)", "Ga1": "2 Co at 2.31 Å (180° apart) and 8 Ga at 2.76 Å", "Ga2": "7 Ga at 2.59 to 2.78 Å and 2 Co at 2.60 Å"}, "lowest_mixture_of_other_formulas": [{"formula": "CoGa3", "space_group": "P4_2/mnm", "share_of_atoms": 0.667, "formation_energy_eV_per_atom": -0.187, "structure_is_from": "the Materials Project"}, {"formula": "Ga", "share_of_atoms": 0.333}], "energy_above_that_mixture_meV_per_atom": 17}, "notes_on_the_results": {"notes": ["The relaxed crystal is itself among the listed phases, one built by analogy with a form of NiGa₅.", "No lower state came from starting with parallel or opposed spins.", "It has no gap, as the valence and conduction bands overlap, by at least 0.69 eV."]}, "run_times": {"relaxation_and_ground_state": ["The learned potential PET-OMat, first guess at the structure, which DFT may not use (12 atoms): 9 s on 4 vCPUs (AMD EPYC).", "r²SCAN single point, 8 runs (12 atoms): from 8 s (200 k-points, light settings) to 28 s (200 k-points, spin-polarised, light settings) on 4 vCPUs, summing to 1.9 min.", "r²SCAN single point, 4 runs (24 atoms, spin-polarised, light settings): from 8 s (100 k-points) to 13 s (108 k-points) on 16 vCPUs (AMD EPYC), summing to 45 s.", "r²SCAN relaxation (12 atoms, 200 k-points, 5 steps): 8 s on 16 vCPUs (AMD EPYC).", "r²SCAN single point with band energies, 2 runs (12 atoms, 6×6×6 k-mesh): 10 s (bands at 114 k-points) and 15 s (bands at 351 k-points) on 16 vCPUs (AMD EPYC).", "r²SCAN single point with band energies, 2 runs (12 atoms, 6×6×6 k-mesh): 9 s (bands at 11 k-points) and 11 s (bands at 28 k-points) on 4 vCPUs (AMD EPYC).", "Together these used 30 vCPU-minutes."]}}